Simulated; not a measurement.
{"formula": "ZrB12", "space_group": "Fm-3m", "property": "phonon spectrum", "method": {"name": "harmonic phonons by finite displacements in r²SCAN", "program": "The DFT code for the forces and phonopy 4.13 for the interpolation, with our own scripts for the force constants and sums", "known_error": "In our tests on crystals that r²SCAN makes metals without moments, the entropy at 298 K was typically 2% from the measured one and at worst 13% too low (13 crystals), the highest optical frequency at Γ, without any longitudinal shift, typically 4% and at worst 14% (14), and the zone's boundary wasn't tested."}, "notes": ["The force constants are from frozen waves at 6 distinct wavevectors, on a superlattice that is at least 14 Å across.", "The electrons are smeared by 0.15 eV, which weakens any anomaly that comes from the Fermi surface.", "The sums over the modes are given whether or not the crystal survives to each temperature, and leave out anharmonicity, thermal expansion and the electrons' part.", "The k-points can move a metal's low modes far: in our tests a denser mesh raised one by half in one metal, and made a large imaginary one real in another.", "An instability that the Fermi surface causes between the calculated wavevectors could be missed, as could a weak one to a uniform strain.", "The Debye temperature is that of a Debye spectrum with the same mean frequency, and can lie far from the usual one, which rests on the sound waves.", "The dispersion's lines are in the reciprocal axes of the conventional cell, and run from Γ up to the wave that doubles the primitive cell. A point with * is interpolated, which is least sure for the lowest branches, and can make a real mode imaginary."], "structure": {"cell": {"a": 7.393}, "sites": [["Zr", "4a", 0, 0, 0], ["B", "48i", 0.5, 0.1696, 0.1696]], "relaxed_in": "r²SCAN", "starting_structure": "a measured one from the Crystallography Open Database"}, "values": {"has_imaginary_modes": false, "highest_frequency_cm-1": 1104, "optical_frequencies_at_gamma_cm-1": [203, 203, 203, 209, 209, 209, 497, 497, 497, 506, 506, 543, 663, 663, 682, 682, 682, 704, 704, 704, 739, 739, 739, 817, 817, 817, 864, 864, 864, 993, 1028, 1028, 1089, 1104, 1104, 1104], "frequencies_at_zone_boundary_cm-1": {"L": [98, 142, 142, 207, 207, 278, 336, 336, 422, 422, 438, 452, 452, 472, 493, 572, 572, 618, 667, 667, 690, 701, 716, 716, 751, 751, 836, 859, 859, 892, 901, 901, 996, 1030, 1030, 1055, 1055, 1061, 1062], "X": [107, 137, 137, 268, 346, 346, 350, 350, 362, 367, 426, 426, 471, 509, 532, 534, 534, 568, 632, 640, 690, 690, 739, 739, 788, 797, 817, 842, 859, 859, 943, 943, 986, 1021, 1032, 1053, 1053, 1061, 1071]}, "dispersion_cm-1": {"(ζ, 0, 0)": {"ζ = 0": [0, 0, 0, 203, 203, 203, 209, 209, 209, 497, 497, 497, 506, 506, 543, 663, 663, 682, 682, 682, 704, 704, 704, 739, 739, 739, 817, 817, 817, 864, 864, 864, 993, 1028, 1028, 1089, 1104, 1104, 1104], "ζ = 1/2": [131, 132, 132, 231, 250, 250, 302, 302, 307, 414, 448, 448, 463, 531, 557, 573, 608, 619, 619, 684, 688, 688, 745, 745, 763, 791, 813, 836, 844, 844, 899, 899, 991, 1022, 1025, 1072, 1076, 1076, 1087], "ζ = 1": [107, 137, 137, 268, 346, 346, 350, 350, 362, 367, 426, 426, 471, 509, 532, 534, 534, 568, 632, 640, 690, 690, 739, 739, 788, 797, 817, 842, 859, 859, 943, 943, 986, 1021, 1032, 1053, 1053, 1061, 1071]}, "(ζ, ζ, 0)": {"ζ = 0": [0, 0, 0, 203, 203, 203, 209, 209, 209, 497, 497, 497, 506, 506, 543, 663, 663, 682, 682, 682, 704, 704, 704, 739, 739, 739, 817, 817, 817, 864, 864, 864, 993, 1028, 1028, 1089, 1104, 1104, 1104], "ζ = 1/2": [120, 137, 142, 201, 272, 293, 315, 323, 367, 394, 450, 455, 463, 473, 560, 569, 574, 609, 670, 671, 681, 683, 688, 730, 762, 783, 818, 842, 866, 882, 903, 915, 994, 1027, 1029, 1058, 1064, 1065, 1066], "ζ = 1": [107, 137, 137, 268, 346, 346, 350, 350, 362, 367, 426, 426, 471, 509, 532, 534, 534, 568, 632, 640, 690, 690, 739, 739, 788, 797, 817, 842, 859, 859, 943, 943, 986, 1021, 1032, 1053, 1053, 1061, 1071]}, "(ζ, ζ, ζ)": {"ζ = 0": [0, 0, 0, 203, 203, 203, 209, 209, 209, 497, 497, 497, 506, 506, 543, 663, 663, 682, 682, 682, 704, 704, 704, 739, 739, 739, 817, 817, 817, 864, 864, 864, 993, 1028, 1028, 1089, 1104, 1104, 1104], "ζ = 1/4*": [115, 115, 132, 203, 203, 235, 280, 280, 318, 430, 430, 481, 509, 539, 539, 565, 565, 686, 686, 692, 695, 697, 715, 715, 748, 748, 829, 846, 846, 873, 873, 876, 994, 1024, 1024, 1075, 1083, 1084, 1084], "ζ = 1/2": [98, 142, 142, 207, 207, 278, 336, 336, 422, 422, 438, 452, 452, 472, 493, 572, 572, 618, 667, 667, 690, 701, 716, 716, 751, 751, 836, 859, 859, 892, 901, 901, 996, 1030, 1030, 1055, 1055, 1061, 1062]}}, "density_of_states": {"bin_width_cm-1": 100, "percent_of_modes": [0, 8, 7, 10, 10, 9, 14, 8, 12, 7, 15, 0]}, "mean_frequency_cm-1": 639, "mean_frequency_by_element_cm-1": {"Zr": 134, "B": 681}, "debye_temperature_of_the_mean_frequency_K": 1225, "widest_gap_cm-1": 54, "branch_groups": [{"branches": 3, "range_cm-1": [0, 142], "kinetic_energy_percent": {"Zr": 94}}, {"branches": 29, "range_cm-1": [196, 945], "kinetic_energy_percent": {"B": 99}}, {"branches": 1, "range_cm-1": [986, 996], "kinetic_energy_percent": {"B": 100}}, {"branches": 6, "range_cm-1": [1021, 1104], "kinetic_energy_percent": {"B": 100}}], "zero_point_energy_meV_per_atom": 118.8, "vibrational_free_energy_meV_per_atom": {"50 K": 119, "100 K": 118, "200 K": 115, "298 K": 108, "600 K": 61, "1000 K": -49}, "vibrational_entropy_J_per_K_mol_atoms": {"50 K": 0.3, "100 K": 1.4, "200 K": 4.9, "298 K": 8.9, "600 K": 20.6, "1000 K": 31.7}, "isochoric_heat_capacity_J_per_K_mol_atoms": {"50 K": 0.8, "100 K": 2.8, "200 K": 7.9, "298 K": 12.6, "600 K": 20.1, "1000 K": 23.0}, "isochoric_specific_heat_at_298_K_J_per_g_K": 0.74, "mean_on_site_force_constant_N_per_m": {"Zr": 102, "B": 338}, "rms_displacement_along_one_axis_at_298_K_Å": {"Zr": 0.07, "B": 0.063}, "rms_displacement_along_one_axis_at_0_K_Å": {"Zr": 0.038, "B": 0.053}}, "measured": ["Measured: Debye temperature 970 K (cubic dodecaboride (UB12 type), single crystal, 0 K, calorimetric, relaxation calorimetry).", "Measured: Debye temperature 300 K (UB12 type, single crystal, Bloch-Grüneisen resistivity fit).", "Measured: heat capacity 116 J/(mol K) (UB12 type).", "Measured: highest zone-centre phonon 1090 cm⁻¹ (single crystal, polarised Raman scattering)."], "ground_state": {"method": "r²SCAN", "program": "dft", "energy_above_hull_meV_per_atom": 17, "magnetic_order": "none"}, "notes_on_the_results": {"notes": ["The zone's boundary is listed only where a wave doubles the cell. The softest mode there has 100% of its kinetic energy on Zr, and moves the atoms mostly along the wavevector. Zr moves furthest."]}, "run_times": {"this_property": ["r²SCAN single point (13 atoms, 8×8×8 k-mesh): 2 s on 4 vCPUs (AMD EPYC).", "r²SCAN single point, 25 runs: from 5 s (13 atoms, 8×8×8 k-mesh) to 74 s (52 atoms, 128 k-points) on 16 vCPUs, summing to 9.4 min.", "phonopy, phonon spectrum and thermal properties from given force constants (13 atoms): 3 s on 4 vCPUs (AMD EPYC).", "phonopy, phonon density of states from given force constants (13 atoms): 2 s on 4 vCPUs (AMD EPYC).", "phonopy, phonon dispersion from given force constants (13 atoms): 2 s on 4 vCPUs (AMD EPYC).", "Together these used 2.5 vCPU-hours."]}}